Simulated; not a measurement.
{"formula": "SiS2", "space_group": "P2_1/c", "property": "electric field gradients and quadrupole couplings", "method": {"name": "r²SCAN", "program": "dft", "known_error": "In our tests on 74 crystals, 83 quadrupole couplings of various elements lay typically 10% from the measured ones, and within 25% four times in five, though small ones can be far off."}, "notes": ["The gradients are for atoms at rest. Vzz is the tensor's principal value of largest size. A coupling is the size of eQVzz/h, for the isotope's tabulated quadrupole moment Q (Stone, IAEA, INDC(NDS)-0833, 2021). A site's number counts its element's sites in the structure's order.", "The remaining notes are on the crystal's structure and ground state.", "The gap in r²SCAN is typically 20 to 30% too narrow, by our tests."], "caution": "Some of these results are doubtful; see the notes after them.", "structure": {"cell": {"a": 7.385, "b": 7.525, "c": 15.081, "beta": 101.88}, "sites": [["Si", "4e", 0.0591, 0.1406, 0.3364], ["Si", "4e", 0.1966, 0.1294, 0.6645], ["Si", "4e", 0.3653, 0.1296, 0.0008], ["S", "4e", 0.0865, 0.6108, 0.9035], ["S", "4e", 0.0893, 0.1277, 0.921], ["S", "4e", 0.2244, 0.6227, 0.2308], ["S", "4e", 0.2554, 0.141, 0.2494], ["S", "4e", 0.4054, 0.1373, 0.5842], ["S", "4e", 0.4142, 0.618, 0.5713]], "relaxed_in": "r²SCAN", "starting_structure": "a calculated one from the Materials Project"}, "values": {"sites": {"Si1": {"Vzz_1e21_V_per_m2": -0.41, "asymmetry": 0.91}, "Si2": {"Vzz_1e21_V_per_m2": 0.63, "asymmetry": 0.82}, "Si3": {"Vzz_1e21_V_per_m2": -0.59, "asymmetry": 0.52}, "S1": {"Vzz_1e21_V_per_m2": -13.3, "asymmetry": 0.71, "Vzz_axis": "at 90° to its shortest bond (to Si)", "isotope": "33S", "quadrupole_coupling_size_MHz": 22.2, "highest_NQR_line_MHz": 12.0}, "S2": {"Vzz_1e21_V_per_m2": -14.6, "asymmetry": 0.72, "Vzz_axis": "at 89° to its shortest bond (to Si)", "isotope": "33S", "quadrupole_coupling_size_MHz": 24.6, "highest_NQR_line_MHz": 13.3}, "S3": {"Vzz_1e21_V_per_m2": -13.7, "asymmetry": 0.68, "Vzz_axis": "at 89° to its shortest bond (to Si)", "isotope": "33S", "quadrupole_coupling_size_MHz": 23.0, "highest_NQR_line_MHz": 12.3}, "S4": {"Vzz_1e21_V_per_m2": -13.5, "asymmetry": 0.77, "Vzz_axis": "at 89° to its shortest bond (to Si)", "isotope": "33S", "quadrupole_coupling_size_MHz": 22.7, "highest_NQR_line_MHz": 12.4}, "S5": {"Vzz_1e21_V_per_m2": -14.4, "asymmetry": 0.73, "Vzz_axis": "at 89° to its shortest bond (to Si)", "isotope": "33S", "quadrupole_coupling_size_MHz": 24.1, "highest_NQR_line_MHz": 13.1}, "S6": {"Vzz_1e21_V_per_m2": -13.5, "asymmetry": 0.74, "Vzz_axis": "at 89° to its shortest bond (to Si)", "isotope": "33S", "quadrupole_coupling_size_MHz": 22.7, "highest_NQR_line_MHz": 12.3}}}, "ground_state": {"method": "r²SCAN", "program": "dft", "energy_above_hull_meV_per_atom": 18, "magnetic_order": "none"}, "notes_on_the_results": {"notes": ["By Löwdin's projections, S2's p orbital along the axis of Vzz holds 1.79 electrons, and the two across it 1.40 each on average; S3's p orbital along the axis of Vzz holds 1.76 electrons, and the two across it 1.38 each on average; S5's p orbital along the axis of Vzz holds 1.79 electrons, and the two across it 1.40 each on average. These counts move charge from anions to cations, so they compare only between sites with like neighbours, and to about 0.03 electron. They can explain a change of tens of percent in a gradient, but no smaller one.", "Where the asymmetry is near 1, Vzz's sign and axis say little.", "The remaining notes are on the crystal's structure and ground state.", "The crystal lies 18 meV per atom above another structure of this formula, one built by analogy with a form of GeS₂, in space group P2_1/c too, whose strongest bonds, judged by their lengths, form layers."]}, "run_times": {"this_property": ["r²SCAN single point with electric field gradients (36 atoms, 48 k-points): 15 s on 16 vCPUs (AMD EPYC).", "r²SCAN single point (36 atoms, 48 k-points): 31 s on 16 vCPUs (AMD EPYC).", "Together these used 12 vCPU-minutes."]}}